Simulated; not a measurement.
{"formula": "B4O5F2", "space_group": "C2/m", "property": "refractive index and optical absorption", "method": {"name": "r²SCAN+rVV10 by independent particles, moved to HSE06's gap, without excitons, local fields, phonons or spin–orbit coupling", "program": "dft", "known_error": "In our tests on 54 crystals with direct gaps over 1.2 eV, it missed the refractive index measured below the gap by 3% on average, while Abbe numbers were about a quarter too high, and absorption near the edge was often only half the measured."}, "notes": ["Local fields would lower the index and the absorption most for light polarised perpendicular to its chains.", "The onsets share the error of HSE06's gap. In our tests on 19 crystals other than halides to which it gave over 6 eV, HSE06 missed the measured gap, mostly an edge of absorption, by 0.65 eV on average, and was usually too narrow.", "Coordinates of k are in the reciprocal axes of the conventional cell.", "The remaining notes are on the crystal's structure and ground state.", "The gap in r²SCAN+rVV10 is typically 20 to 30% too narrow, by our tests."], "structure": {"cell": {"a": 10.336, "b": 4.72, "c": 6.924, "beta": 133.95}, "sites": [["B", "4i", 0.0323, 0, 0.8412], ["B", "4i", 0.4807, 0, 0.7446], ["O", "2a", 0, 0, 0], ["O", "8j", 0.0526, 0.2495, 0.7635], ["F", "4i", 0.3299, 0, 0.6958]], "relaxed_in": "r²SCAN+rVV10", "starting_structure": "a calculated one from the Alexandria database"}, "values": {"refractive_index_at_long_wavelengths": 1.49, "electronic_permittivity": 2.21, "refractive_index_at_589_nm": 1.5, "refractive_index_at_589_nm_by_polarisation": {"at 66° from c": 1.41, "at 22° from a": 1.52, "along b": 1.56}, "birefringence_at_long_wavelengths": 0.149, "birefringence_at_589_nm": 0.155, "abbe_number": 81, "onset_of_direct_absorption_at_1_per_μm_eV": 7.32, "onset_above_band_gap_eV": 0.13, "onset_of_direct_absorption_at_10_per_μm_eV": 8.43, "direct_absorption_at_589_nm_per_μm": 0, "efficiency_of_an_ideal_solar_cell_0.5_μm_thick_by_direct_absorption_percent": 0.0}, "ground_state": {"method": "r²SCAN+rVV10", "program": "dft", "energy_above_hull_meV_per_atom": 74, "magnetic_order": "none"}, "notes_on_the_results": {"notes": ["Every transition is moved up by 1.18 eV, which makes the least direct gap 7.21 eV, as in HSE06. The band gap in HSE06 is 7.18 eV, and without phonons nothing is absorbed between the two.", "The transition across r²SCAN+rVV10's least direct gap, at the zone-boundary point k = (1, 0, −0.5), is weak: its Kane energy 2|p|²/m is 0.51 eV, as a mean over polarisations. The first transition at that point whose mean Kane energy is 1 eV or more lies 1.18 eV higher.", "Some polarisation reaches 1 per μm at 7.23 eV, and at 9.13 eV all of them do, a spread of 1.90 eV. The first polarisation lies along b and the last nearly perpendicular to the bc plane, 90° apart.", "Up to 14 eV, the mean ε₂, smoothed, has peaks of 1.7 at 9.5 eV and 1.5 at 11.7 eV."]}, "run_times": {"this_property": ["HSE06 single point with band energies (11 atoms, 45 k-points, bands at 4 k-points): 8 s on 16 vCPUs (AMD EPYC).", "r²SCAN+rVV10 single point with independent-particle optics, 2 runs (11 atoms, 144 k-points): 12 s (1 k-point for the optics, 21 empty bands) and 4.0 min (31 empty bands) on 4 vCPUs (AMD EPYC).", "Together these used 19 vCPU-minutes."]}}